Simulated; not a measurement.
{"formula": "MoFe6Al5", "space_group": "Cmmm", "property": "relaxed structure and formation energy", "method": {"name": "r²SCAN", "program": "dft", "known_error": "On magnetic metals in our tests, it missed measured formation enthalpies by 0.08 eV per atom and volumes by 2% on average. Its competing phases and elements may have used any of our builds. Put on one zero, their energies agreed within 0.13 meV per atom in nine of ten, but about one magnetic run in fifty ended in another state."}, "notes": ["A learned potential took the relaxation's first steps, and DFT finished it. No distortion of lower symmetry was looked for, except any that an order of spins or orbitals brings, so the crystal may be unstable against one.", "The hull is built from a list of measured and predicted phases of these elements, in the same method. Most of those were relaxed by a learned potential and then loosely by DFT, which in a few left the potential's cell as it was.", "In our tests the cohesive energies of 22 transition metals missed by 0.4 eV per atom on average, and a compound carries its elements' errors in proportion.", "The states at the Fermi level are averaged over about 0.1 eV.", "A label such as Fe1 counts that element's sites, in the structure's order.", "The formation energy is relative to bcc Mo, ferromagnetic bcc Fe and fcc Al.", "r²SCAN puts the magnetic metals Cr, Fe and Co too low in energy beside many of their compounds, so one that has been made can seem unstable, most of all where that element is among its competing phases. In our tests, the formation energies of CoSb, Co₂P, Zr₂Co, HfCo₂, FeGe, FeSi and Cr₃Si lay about 0.1 to 0.2 eV per atom above measured ones, but those of Pt's alloys with Cr or Fe (CrPt₃, FePt, FePt₃ and Fe₃Pt) lay about as far below.", "r²SCAN can give a metal moments that are too large, or that the real one lacks, and can choose the wrong order."], "caution": "Some of these results are doubtful; see the notes after them.", "structure": {"cell": {"a": 4.111, "b": 12.39, "c": 5.857}, "sites": [["Mo", "2a", 0, 0, 0], ["Fe", "4l", 0, 0.5, 0.2491], ["Fe", "8n", 0, 0.1684, 0.2489], ["Al", "2d", 0, 0, 0.5], ["Al", "4i", 0, 0.335, 0], ["Al", "4j", 0, 0.3358, 0.5]], "relaxed_in": "r²SCAN", "before_relaxation": {"source": "a guess, made by putting other elements into a known structure and scaling its cell", "space_group": "Cmmm", "cell": {"a": 4.062, "b": 12.179, "c": 5.775}, "sites": [["Mo", "2a", 0, 0, 0], ["Fe", "4l", 0, 0.5, 0.2466], ["Fe", "8n", 0, 0.1644, 0.2486], ["Al", "2d", 0, 0, 0.5], ["Al", "4i", 0, 0.3328, 0], ["Al", "4j", 0, 0.3336, 0.5]]}}, "values": {"formation_energy_eV_per_atom": -0.14, "energy_above_hull_meV_per_atom": 119, "cohesive_energy_eV_per_atom": 4.44, "band_gap_eV": 0.0, "states_at_fermi_level_per_eV_per_atom": 0.55, "unenhanced_sommerfeld_coefficient_mJ_per_K2_per_mol_of_atoms": 1.29, "density_g_per_cm3": 6.3, "volume_Å3_per_atom": 12.43, "magnetic_order": "antiferromagnetic", "kind_of_order_is_decided_in_this_method": true, "net_moment_μB_per_formula_unit": 0.0, "dimensions_of_bonding": 3, "is_polar": false, "nearest_neighbours_Å": {"Fe–Al": 2.51, "Mo–Fe": 2.52}, "neighbours": {"Mo": "8 Fe (4 at 2.52 and 4 at 2.54 Å) and 6 Al (4 at 2.90 and 2 at 2.93 Å)", "Fe1": "6 Al (4 at 2.51 and 2 at 2.53 Å), 2 Mo at 2.52 Å and 6 Fe (1 at 2.92, 4 at 2.93 and 1 at 2.94 Å)", "Fe2": "7 Al at 2.52 to 2.55 Å, 1 Mo at 2.54 Å and 6 Fe at 2.88 to 2.94 Å", "Al1": "8 Fe (4 at 2.53 and 4 at 2.55 Å), 4 Al at 2.89 Å and 2 Mo at 2.93 Å", "Al2": "8 Fe (2 at 2.51, 4 at 2.52 and 2 at 2.53 Å), 2 Mo at 2.90 Å and 4 Al (2 at 2.93 and 2 at 2.94 Å)", "Al3": "8 Fe (2 at 2.51, 4 at 2.53 and 2 at 2.54 Å) and 6 Al (2 at 2.89, 2 at 2.93 and 2 at 2.96 Å)"}, "lowest_mixture_of_other_formulas": [{"formula": "Fe2Al", "space_group": "P-3m1", "share_of_atoms": 0.75, "formation_energy_eV_per_atom": -0.227, "structure_is_from": "Alexandria"}, {"formula": "Mo3Al8", "space_group": "C2/m", "share_of_atoms": 0.218, "formation_energy_eV_per_atom": -0.372, "structure_is_from": "the Materials Project"}, {"formula": "Mo3Al", "space_group": "Pm-3n", "share_of_atoms": 0.032, "formation_energy_eV_per_atom": -0.257, "structure_is_from": "the Materials Project"}], "energy_above_that_mixture_meV_per_atom": 119}, "notes_on_the_results": {"notes": ["Another structure of this formula, one from Alexandria in space group C2/m, lies 11 meV per atom below the crystal. That structure has a formation energy of −0.151 eV per atom and 12.8 Å³ per atom, and is listed with 12 atoms in its primitive cell. On its own mesh of k-points, that structure's gap is zero in r²SCAN.", "In its magnetic order, a distortion shifts atoms by up to 0.03 Å, which is averaged out in the structure that is given."]}, "run_times": {"relaxation_and_ground_state": ["The learned potential PET-OMat, first guess at the structure, which DFT may not use (12 atoms): 8 s on 4 vCPUs (AMD EPYC).", "r²SCAN single point, 4 runs (12 atoms, spin-polarised): from 72 s (192 k-points, light settings) to 6.1 min (72 k-points) on 4 vCPUs (Intel Xeon), summing to 15 min.", "r²SCAN single point, 4 runs (24 atoms, spin-polarised, light settings): from 54 s (108 k-points) to 3.8 min (120 k-points) on 16 vCPUs, summing to 7.4 min.", "r²SCAN relaxation, 9 runs (spin-polarised): from 13 s (12 atoms, 270 k-points, 8 steps) to 2.5 min (24 atoms, 150 k-points, 12 steps) on 16 vCPUs, summing to 7.5 min.", "r²SCAN single point, 17 runs (12 atoms, light settings): from 7 s (216 k-points) to 2.7 min (216 k-points, spin-polarised) on 4 vCPUs (Intel Xeon), summing to 13 min.", "r²SCAN single point, 40 runs (spin-polarised): from 7 s (12 atoms, 216 k-points, light settings) to 70 s (12 atoms, 576 k-points) on 16 vCPUs, summing to 17 min.", "r²SCAN single point with band energies (24 atoms, 288 k-points, bands at 260 k-points, spin-polarised): 1.9 min on 16 vCPUs (Intel Xeon).", "Together these used 11 vCPU-hours."]}}